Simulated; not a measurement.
{"formula": "VBO3", "space_group": "R-3c", "property": "relaxed structure and ground state", "method": {"name": "LAK", "program": "VASP 6.6.1", "in_general": "The crystal is relaxed with density functional theory in VASP, a plane-wave PAW code, using LAK, a meta-GGA functional, with spin. DFT starts from a learned potential's guess (PET-MAD or PET-OMat) where that lies near the starting structure, and from the starting structure too where the guess goes far. A few collinear magnetic orders are tried wherever a moment survives, and the relaxation keeps the starting symmetry unless such an order lowers it. All this is at 0 K, for perfectly ordered crystals, without zero-point energy, spin–orbit coupling, a Hubbard U or long-range dispersion forces. VASP gives the energies, forces and stresses, and our own optimiser moves the atoms and the cell, with the stress corrected for the finite cutoff."}, "values": {"volume_Å3_per_atom": 9.17, "density_g_per_cm3": 3.98, "formation_energy_eV_per_atom": -2.693, "band_gap_eV": 0.66, "least_direct_gap_eV": 0.72, "magnetic_order": "ferromagnetic", "net_spin_moment_μB_per_formula_unit": 2.0, "largest_atomic_spin_moment_μB": 1.62}, "structure": {"cell": {"a": 4.65, "c": 14.687}, "sites": [["V", "6b", 0, 0, 0], ["B", "6a", 0, 0, 0.25], ["O", "18e", 0.2967, 0, 0.25]], "relaxed_in": "LAK", "starting_structure": "a measured one from the Crystallography Open Database", "before_relaxation": {"space_group": "R-3c", "cell": {"a": 4.62, "c": 14.509}, "sites": [["V", "6b", 0, 0, 0], ["B", "6a", 0, 0, 0.25], ["O", "18e", 0.3003, 0, 0.25]]}}, "measured": ["Measured at an unlisted temperature: a = 4.620 Å and c = 14.509 Å (Huppertz and Haberer, Zeitschrift für Naturforschung B 63, 713, 2008; COD 7209472). That crystal was made under high pressure. The relaxed volume is 2.5% larger. In the measured cell, the relaxed fractional coordinates put every atom within 0.02 Å of its measured place."], "notes_on_the_results": {"notes": ["Relaxed VBO₃: space group R-3c, 10 atoms in the primitive cell, 9.17 Å³ per atom, 3.98 g/cm³", "Neighbours: V has 6 O at 2.05 Å [VO₆ octahedron]. B has 3 O at 1.38 Å. O has 1 B at 1.38 Å and 2 V at 2.05 Å. The shortest V–V distance is 3.63 Å.", "Formation energy: −2.693 eV per atom, from bcc V (space group Im-3m, antiferromagnetic in LAK, unlike the real metal), α-rhombohedral B (space group R-3m) and O₂ molecules.", "Magnetism: ferromagnetic, with a net moment of 2.00 μB per formula unit (μ₀M = 0.509 T). The moments within atomic spheres, whose radii are about 0.4 of each atom's shortest bond and so grow with it, are V 1.62 μB.", "This is the lowest state found from eight collinear starts. On the structure relaxed from parallel spins, rougher runs with fewer k-points give the states these energies in meV per V, by the share of V–V pairs that are opposed: parallel, 0; 1/6 at 3.63 Å and 1/3 at 4.65 Å, +4.1; 1/3 at 3.63 Å and 2/3 at 4.65 Å, +9.3; half at 3.63 Å and none at 4.65 Å, +12.1; all at 3.63 Å and none at 4.65 Å, +26. With each relaxed and with the full k-points, the best other state of short period lies 9.2 meV per V higher. An order that turns over less often, as with two layers up and two down, or unevenly, as with one spin in four, lies closer to parallel spins, at +5.1 meV per V with the full k-points, but isn't counted as the best other state. The list leaves out further states, from +13.1 up.", "Band gap (LAK): 0.66 eV, indirect, from a point near k = (0, 0.27, 0.64) to Γ. Both edges belong to the majority spin. The least direct gap within one spin is 0.72 eV, at Γ. Here k is in the reciprocal axes of the conventional cell."]}, "run_times": {"this_calculation": ["The learned potential PET-OMat, first guess at the structure, which DFT may not use (10 atoms): 8 s on 4 vCPUs (AMD EPYC).", "VASP, LAK single point, 12 runs: from 89 s (10 atoms, 4×4×4 k-mesh, spin-polarised, light settings) to 8.8 min (20 atoms, 54 k-points, spin-polarised, light settings) on 4 vCPUs (AMD EPYC), summing to 52 min.", "VASP, LAK single point, 3 runs (spin-polarised): from 8.6 min (20 atoms, 128 k-points) to 34 min (40 atoms, 64 k-points) on 16 vCPUs (Intel Xeon), summing to 57 min.", "The learned potential PET-OMat, finite-difference Hessian to precondition DFT's relaxation, 2 runs: 9 s (10 atoms) and 9 s (20 atoms) on 4 vCPUs (Intel Xeon).", "VASP, LAK relaxation (10 atoms, 100 k-points, spin-polarised, 3 steps): 5.7 min on 4 vCPUs (AMD EPYC).", "VASP, LAK relaxation (20 atoms, 128 k-points, spin-polarised, 3 steps): 15 min on 16 vCPUs (Intel Xeon).", "VASP, LAK single point with band energies (10 atoms, 256 k-points, bands at 187 k-points, spin-polarised): 5.9 min on 16 vCPUs (Intel Xeon).", "Together these used 25 vCPU-hours."]}}